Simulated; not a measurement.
{"formula": "Li6BeZrF12", "space_group": "I4_1/amd", "property": "effective masses", "method": {"name": "r²SCAN without spin–orbit coupling or phonons, as the bare bands' conductivity masses, averaged over each edge's carriers at 300 K", "program": "The DFT code and BoltzTraP2 26.3.1"}, "notes": ["A carrier's mass is the harmonic mean over directions.", "The distance to the next band is the least at one k-point, among the states within 0.1 eV of the edge.", "A density-of-states mass gives the effective density of states at 300 K, and can lie under the conductivity mass where a band isn't parabolic.", "Values are capped at 50 mₑ. A heavier mass is only rough, and the interpolation's noise can make it far too light.", "Coordinates of k are in the reciprocal axes of the conventional cell.", "The remaining notes are on the crystal's structure and ground state.", "The gap of a halide in r²SCAN is typically 25 to 35% too narrow, by our tests."], "caution": "Some of these results are doubtful; see the notes after them.", "structure": {"origin_choice": 2, "cell": {"a": 6.542, "c": 18.397}, "sites": [["Li", "8e", 0, 0.25, 0.103], ["Li", "16f", 0.2352, 0, 0], ["Be", "4a", 0, 0.75, 0.125], ["Zr", "4b", 0, 0.25, 0.375], ["F", "16h", 0, 0.0197, 0.2901], ["F", "16h", 0, 0.0365, 0.5772], ["F", "16h", 0, 0.0572, 0.9255]], "relaxed_in": "r²SCAN", "starting_structure": "a measured one from the Crystallography Open Database"}, "values": {"electron_mass_mₑ": "over 50", "electron_masses_by_direction_mₑ": {"in the ab plane": "over 50", "along c": "over 50"}, "electron_density_of_states_mass_mₑ": 33, "effective_density_of_conduction_states_at_300_K_per_cm3": 4.7e+21, "conduction_bottom_at": "near k = (0.38, 0.38, 0)", "distance_to_the_next_conduction_band_eV": 0.0, "hole_mass_mₑ": 16, "hole_masses_by_direction_mₑ": {"in the ab plane": 19, "along c": 13}, "hole_density_of_states_mass_mₑ": 20, "effective_density_of_valence_states_at_300_K_per_cm3": 2.3e+21, "valence_top_at": "near k = (0.36, 0, 1)", "distance_to_the_next_valence_band_eV": 0.0}, "ground_state": {"method": "r²SCAN", "program": "dft", "energy_above_hull_meV_per_atom": 10, "magnetic_order": "none"}, "notes_on_the_results": {"notes": ["Electrons, whose edge lies at a point near k = (0.38, 0.38, 0): 91 mₑ in the ab plane and 100 along c, with a harmonic mean of 94. Their density-of-states mass, with all bands and valleys, is 32.5 mₑ. At the edge's own wavevector, the next band lies 0.02 eV higher. Among the states within 0.1 eV of the edge, that vertical distance falls to zero."], "on_the_method": {"known_error": "We have no test on bands as narrow as its electrons' and holes', whose masses depend strongly on the functional, and whose real carriers often hop as small polarons."}}, "run_times": {"this_property": ["r²SCAN single point with band energies, 5 runs (40 atoms, 32 k-points): from 8 s (bands at 20 k-points) to 50 s (bands at 320 k-points) on 16 vCPUs (AMD EPYC), summing to 2.2 min.", "r²SCAN single point with band energies (40 atoms, 32 k-points, bands at 2 k-points): 11 s on 4 vCPUs (AMD EPYC).", "BoltzTraP2, band interpolation and Boltzmann transport (40 atoms, 24 bands, 117 irreducible k-points): 4 s on 4 vCPUs (AMD EPYC).", "Together these used 36 vCPU-minutes."]}}